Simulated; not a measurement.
{"formula": "Sc3CrRu4", "space_group": "P4/mmm", "property": "magnetic ground state among collinear orders", "method": {"name": "r²SCAN", "program": "dft", "known_error": "On metals of V to Ni other than oxides and halides in our tests, it told rightly whether a magnet has a net moment or is an antiferromagnet in 82 of 96, made strong magnets' net moments 14% too large on average, and gave moments to 13 of 22 that have no magnetic order. Its competing phases and elements may have used any of our builds. Put on one zero, their energies agreed within 0.13 meV per atom in nine of ten, but about one magnetic run in fifty ended in another state."}, "notes": ["The moments are spins alone, and a site's is that within a sphere whose radius is about 0.4 of its atom's shortest bond.", "r²SCAN puts the magnetic metals Cr, Fe and Co too low in energy beside many of their compounds, so one that has been made can seem unstable, most of all where that element is among its competing phases.", "Plain r²SCAN's moments in the antiferromagnetic metals that we tested were about right where the measured ones are large, but 1 to 2 μB too high where those are about 2 μB or less. Plain r²SCAN also gives moments, small or large, to many metals that have no magnetic order."], "caution": "Some of these results are doubtful; see the notes after them.", "structure": {"cell": {"a": 3.13, "c": 12.621}, "sites": [["Sc", "1a", 0, 0, 0], ["Sc", "2g", 0, 0, 0.2546], ["Cr", "1b", 0, 0, 0.5], ["Ru", "2h", 0.5, 0.5, 0.1292], ["Ru", "2h", 0.5, 0.5, 0.3881]], "relaxed_in": "r²SCAN", "starting_structure": "a calculated one from the Alexandria database"}, "values": {"magnetic_order": "antiferromagnetic", "kind_of_order_is_decided_in_this_method": true, "net_moment_μB_per_formula_unit": 0.0, "site_moments_μB": {"Cr": [2.26, -2.26]}, "list_of_orders": [{"order": "the ground state's order (spins opposed in half of the Cr–Cr pairs at 3.13 Å, all at 4.43 Å and none at 12.62 Å)", "energy_meV_per_magnetic_atom": -28}, {"order": "spins opposed in half of the Cr–Cr pairs at 3.13 Å, all at 4.43 Å and all at 12.62 Å", "energy_meV_per_magnetic_atom": -23}, {"order": "spins opposed in half of the Cr–Cr pairs at 3.13 Å, all at 4.43 Å and half at 12.62 Å", "energy_meV_per_magnetic_atom": -22}, {"order": "spins opposed in half of the Cr–Cr pairs at 3.13 Å, half at 4.43 Å and none at 12.62 Å", "energy_meV_per_magnetic_atom": -0.6}, {"order": "parallel spins", "energy_meV_per_magnetic_atom": 0}, {"order": "spins opposed in all of the Cr–Cr pairs at 3.13 Å, none at 4.43 Å and all at 12.62 Å", "energy_meV_per_magnetic_atom": 34}]}, "ground_state": {"method": "r²SCAN", "program": "dft", "energy_above_hull_meV_per_atom": 46}, "notes_on_the_results": {"notes": ["By their coarse meshes of k-points, the list's energies can be several meV off.", "Spins are opposed in half of the Cr–Cr pairs at 3.13 Å and in all at 4.43 Å. The spins form alternating (100) layers, 3.1 Å apart.", "This is the lowest state found from ten collinear starts. The list's distances and energies, per Cr, are from rougher runs with fewer k-points, on the structure relaxed from parallel spins. With the two compared states relaxed and with the full k-points, this state lies 24 meV per Cr below parallel spins. The list leaves out further states, from +1.8 up."]}}